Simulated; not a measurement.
{"formula": "PdPtAuBi", "space_group": "F-43m", "property": "Bader charges", "method": {"name": "r²SCAN, with Bader's analysis of the density", "program": "our DFT code", "known_error": "In our tests on over 100 crystals, our DFT code's and VASP's mean charges of an element differed by 0.01 e in the median, and by about 0.3 e at most, in perchlorates, where our DFT code's match a calculation with all the electrons."}, "notes": ["A Bader charge is not an oxidation state: in a salt it's usually smaller, and in an alloy it also counts how the atoms share the space.", "Our own script averages the atoms' charges, and gives any maximum of the density on a bond between two like atoms of a non-metal or metalloid to those atoms.", "Electrons between the atoms, as in an electride, count as an atom's unless the density has a maximum there.", "The values leave out spin–orbit coupling."], "structure": {"cell": {"a": 6.651}, "sites": [["Pd", "4a", 0, 0, 0], ["Pt", "4b", 0.5, 0.5, 0.5], ["Au", "4c", 0.25, 0.25, 0.25], ["Bi", "4d", 0.75, 0.75, 0.75]], "relaxed_in": "r²SCAN", "starting_structure": "a calculated one from the Alexandria database"}, "values": {"mean_charges_e": {"Pd": -0.12, "Pt": -0.49, "Au": -0.2, "Bi": 0.8}, "mean_basin_volumes_Å3": {"Pd": 16.6, "Pt": 19.4, "Au": 18.8, "Bi": 18.8}}, "ground_state": {"method": "r²SCAN", "program": "our DFT code", "energy_above_hull_meV_per_atom": 109, "magnetic_order": "none"}, "run_times": {"this_property": ["Our DFT code, r²SCAN single point with Bader charges (4 atoms, 14×14×14 k-mesh): 22 s on 4 vCPUs (Intel Xeon)."]}}